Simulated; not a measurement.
{"formula": "Cs2NaMnO4", "space_group": "P2_1/m", "property": "refractive index and optical absorption", "method": {"name": "r²SCAN+U by independent particles, moved to HSE06's gap, without excitons, local fields, phonons or spin–orbit coupling", "program": "dft", "known_error": "We have no test on magnets, and in our tests on 54 other crystals with direct gaps over 1.2 eV, it missed the refractive index measured below the gap by 3% on average."}, "notes": ["In a magnet one shift for all transitions is crude, and those within an ion's own shell, which colour many such crystals, are missing.", "The onsets share the error of HSE06's gap. In our tests on 44 magnetic insulators of 3d metals, HSE06 missed the measured gap, mostly an edge of absorption, by 0.7 eV on average, and was usually too wide.", "Coordinates of k are in the reciprocal axes of the conventional cell.", "The remaining notes are on the crystal's structure and ground state.", "In our tests on oxides, the gap in r²SCAN with a U missed measured ones by 0.5 eV on average, and was about as often too wide as too narrow.", "r²SCAN+U can choose the wrong magnetic order, or give one to a crystal that really has none."], "caution": "The crystal's structure or ground state is in some doubt; see the notes after the results.", "values": {"refractive_index_at_long_wavelengths": 1.81, "electronic_permittivity": 3.27, "refractive_index_at_589_nm": 1.85, "refractive_index_at_589_nm_by_polarisation": {"along b": 1.84, "at 10° from a": 1.85, "at 13° from c": 1.88}, "birefringence_at_long_wavelengths": 0.035, "birefringence_at_589_nm": 0.04, "abbe_number": 23, "onset_of_direct_absorption_at_1_per_μm_eV": 3.65, "onset_above_band_gap_eV": 0.06, "onset_of_direct_absorption_at_10_per_μm_eV": 3.74, "direct_absorption_at_589_nm_per_μm": 0, "efficiency_of_an_ideal_solar_cell_0.5_μm_thick_by_direct_absorption_percent": 0.8}, "structure": {"cell": {"a": 6.035, "b": 6.133, "c": 8.253, "beta": 92.79}, "sites": [["Cs", "2e", 0.1503, 0.25, 0.182], ["Cs", "2e", 0.6993, 0.25, 0.4904], ["Na", "2e", 0.6287, 0.25, 0.973], ["Mn", "2e", 0.2071, 0.25, 0.7589], ["O", "2e", 0.199, 0.25, 0.5545], ["O", "2e", 0.9451, 0.25, 0.8253], ["O", "4f", 0.3468, 0.0276, 0.8332]], "relaxed_in": "r²SCAN+U (U = 1.7 eV on Mn)", "starting_structure": "a guess, made by putting other elements into another crystal's structure, and relaxing or resizing it with learned potentials"}, "ground_state": {"method": "r²SCAN+U", "program": "dft", "energy_above_hull_meV_per_atom": 0, "magnetic_order": "ferromagnetic", "kind_of_order_is_decided_in_this_method": false}, "notes_on_the_results": {"notes": ["Every transition is moved up by 1.40 eV, which makes the least direct gap 3.60 eV, as in HSE06. That is also its band gap, to within 0.02 eV.", "The transition across r²SCAN+U's least direct gap, at the zone-boundary point k = (0.5, 0, 0), is forbidden or nearly so: its Kane energy 2|p|²/m is under 0.01 eV. The first transition at that point whose mean Kane energy is 1 eV or more lies 2.49 eV higher.", "Some polarisation reaches 1 per μm at 3.62 eV, and at 3.70 eV all of them do, a spread of 0.08 eV. The first polarisation lies along b and the last at 28° from c, 90° apart.", "Up to 11 eV, the mean ε₂, smoothed by 0.1 eV, has peaks of 1.4 at 3.9 eV, 2.9 at 6.4 eV, 4.6 at 7.5 eV and 4.9 at 8.5 eV.", "The remaining notes are on the crystal's structure and ground state.", "The magnetic order is undecided, since the lowest states are too close to rank with confidence.", "The gap depends on the order: in r²SCAN+U and on the same k-points, another state, with opposed spins and no net moment, has a gap that is 0.14 eV wider."]}, "run_times": {"this_property": ["HSE06 single point with band energies (16 atoms, 24 k-points, bands at 5 k-points, spin-polarised): 49 s on 16 vCPUs (Intel Xeon).", "r²SCAN+U single point with independent-particle optics (16 atoms, 144 k-points, 72-point k-mesh for the optics, 138 bands, k·p interpolation between the k-points, spin-polarised): 30 s on 16 vCPUs (AMD EPYC).", "r²SCAN+U single point with independent-particle optics (16 atoms, 144 k-points, 1 k-point for the optics, 36 empty bands, spin-polarised): 26 s on 16 vCPUs (AMD EPYC).", "Together these used 28 vCPU-minutes."]}}